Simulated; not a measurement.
{"formula": "Cu2SnV3(PO4)6", "space_group": "P1", "property": "electric field gradients and quadrupole couplings", "method": {"name": "r²SCAN+U (U = 1 eV on V)", "program": "dft", "known_error": "In our tests on 74 crystals, none a known magnet or with a U, 83 quadrupole couplings lay typically 10% from the measured ones, but small ones can be far off, and in four salts with nearly degenerate d orbitals Fe's Mössbauer splittings were mostly 1.6 to 3 times too large."}, "notes": ["The gradients are for atoms at rest. Vzz is the tensor's principal value of largest size. A coupling is the size of eQVzz/h, for the isotope's tabulated quadrupole moment Q (Stone, IAEA, INDC(NDS)-0833, 2021). A site's number counts its element's sites in the structure's order.", "Spin–orbit coupling is left out, which can move the gradients at and beside Sn. In our tests it moved some heavy elements' by next to nothing, and Bi's in Bi₂Se₃ by over half.", "The gradients are those of the magnetic state, whose order, uneven filling of the orbitals or slight distortion can give a site a gradient or an asymmetry that the structure's symmetry forbids. Where it makes a site's atoms differ, the largest is given. An NQR line leaves out the hyperfine field of that order, which would split it.", "The remaining notes are on the crystal's structure and ground state.", "r²SCAN binds monovalent Cu in oxides too weakly against divalent Cu and the metal, by about 0.1 eV for each Cu atom in our test against measurement. So it makes Cu₂O unstable against CuO and Cu, though the real one is stable.", "r²SCAN+U can choose the wrong magnetic order, or give one to a crystal that really has none.", "With a U, an order of the d orbitals can distort a crystal far more than it really does."], "caution": "Some of these results are doubtful; see the notes after them.", "values": {"sites": {"Cu1": {"Vzz_1e21_V_per_m2": 5.11, "asymmetry": 0.71, "Vzz_axis": "at 83° to its shortest bond (to O)", "isotope": "63Cu", "quadrupole_coupling_size_MHz": 27.2, "highest_NQR_line_MHz": 14.7}, "Cu2": {"Vzz_1e21_V_per_m2": -14.3, "asymmetry": 0.85, "Vzz_axis": "at 89° to its shortest bond (to O)", "isotope": "63Cu", "quadrupole_coupling_size_MHz": 76.3, "highest_NQR_line_MHz": 42.5}, "Sn": {"Vzz_1e21_V_per_m2": 0.64, "asymmetry": 0.97}, "V1": {"Vzz_1e21_V_per_m2": -7.81, "asymmetry": 0.33, "isotope": "51V", "quadrupole_coupling_size_MHz": 9.82, "highest_NQR_line_MHz": 2.08}, "V2": {"Vzz_1e21_V_per_m2": 6.09, "asymmetry": 0.74, "isotope": "51V", "quadrupole_coupling_size_MHz": 7.66, "highest_NQR_line_MHz": 1.55}, "V3": {"Vzz_1e21_V_per_m2": -8.02, "asymmetry": 0.71, "isotope": "51V", "quadrupole_coupling_size_MHz": 10.1, "highest_NQR_line_MHz": 2.05}, "P1": {"Vzz_1e21_V_per_m2": 1.39, "asymmetry": 0.87}, "P2": {"Vzz_1e21_V_per_m2": -1.27, "asymmetry": 0.79}, "P3": {"Vzz_1e21_V_per_m2": -0.95, "asymmetry": 0.38}, "P4": {"Vzz_1e21_V_per_m2": 1.75, "asymmetry": 0.9}, "P5": {"Vzz_1e21_V_per_m2": 1.65, "asymmetry": 0.46}, "P6": {"Vzz_1e21_V_per_m2": -1.59, "asymmetry": 0.81}, "O1": {"Vzz_1e21_V_per_m2": 12.1, "asymmetry": 0.21, "isotope": "17O", "quadrupole_coupling_size_MHz": 7.5, "highest_NQR_line_MHz": 2.23}, "O2": {"Vzz_1e21_V_per_m2": 12.4, "asymmetry": 0.21, "isotope": "17O", "quadrupole_coupling_size_MHz": 7.66, "highest_NQR_line_MHz": 2.28}, "O3": {"Vzz_1e21_V_per_m2": 12.5, "asymmetry": 0.15, "isotope": "17O", "quadrupole_coupling_size_MHz": 7.73, "highest_NQR_line_MHz": 2.31}, "O4": {"Vzz_1e21_V_per_m2": 9.12, "asymmetry": 0.75, "isotope": "17O", "quadrupole_coupling_size_MHz": 5.65, "highest_NQR_line_MHz": 1.56}, "O5": {"Vzz_1e21_V_per_m2": 9.32, "asymmetry": 0.79, "isotope": "17O", "quadrupole_coupling_size_MHz": 5.77, "highest_NQR_line_MHz": 1.58}, "O6": {"Vzz_1e21_V_per_m2": 9.27, "asymmetry": 0.52, "isotope": "17O", "quadrupole_coupling_size_MHz": 5.74, "highest_NQR_line_MHz": 1.64}, "O7": {"Vzz_1e21_V_per_m2": 9.35, "asymmetry": 0.2, "isotope": "17O", "quadrupole_coupling_size_MHz": 5.79, "highest_NQR_line_MHz": 1.72}, "O8": {"Vzz_1e21_V_per_m2": 9.22, "asymmetry": 0.67, "isotope": "17O", "quadrupole_coupling_size_MHz": 5.7, "highest_NQR_line_MHz": 1.59}, "O9": {"Vzz_1e21_V_per_m2": 9.18, "asymmetry": 0.78, "isotope": "17O", "quadrupole_coupling_size_MHz": 5.68, "highest_NQR_line_MHz": 1.56}, "O10": {"Vzz_1e21_V_per_m2": 10.0, "asymmetry": 0.08, "isotope": "17O", "quadrupole_coupling_size_MHz": 6.19, "highest_NQR_line_MHz": 1.86}, "O11": {"Vzz_1e21_V_per_m2": 10.2, "asymmetry": 0.11, "isotope": "17O", "quadrupole_coupling_size_MHz": 6.32, "highest_NQR_line_MHz": 1.89}, "O12": {"Vzz_1e21_V_per_m2": 10.3, "asymmetry": 0.06, "isotope": "17O", "quadrupole_coupling_size_MHz": 6.38, "highest_NQR_line_MHz": 1.91}, "O13": {"Vzz_1e21_V_per_m2": 10.0, "asymmetry": 0.19, "isotope": "17O", "quadrupole_coupling_size_MHz": 6.21, "highest_NQR_line_MHz": 1.85}, "O14": {"Vzz_1e21_V_per_m2": 10.4, "asymmetry": 0.09, "isotope": "17O", "quadrupole_coupling_size_MHz": 6.44, "highest_NQR_line_MHz": 1.93}, "O15": {"Vzz_1e21_V_per_m2": 9.77, "asymmetry": 0.07, "isotope": "17O", "quadrupole_coupling_size_MHz": 6.05, "highest_NQR_line_MHz": 1.81}, "O16": {"Vzz_1e21_V_per_m2": -10.2, "asymmetry": 0.94, "isotope": "17O", "quadrupole_coupling_size_MHz": 6.32, "highest_NQR_line_MHz": 1.69}, "O17": {"Vzz_1e21_V_per_m2": 9.96, "asymmetry": 0.88, "isotope": "17O", "quadrupole_coupling_size_MHz": 6.17, "highest_NQR_line_MHz": 1.66}, "O18": {"Vzz_1e21_V_per_m2": 10.5, "asymmetry": 0.7, "isotope": "17O", "quadrupole_coupling_size_MHz": 6.47, "highest_NQR_line_MHz": 1.8}, "O19": {"Vzz_1e21_V_per_m2": 9.46, "asymmetry": 0.2, "isotope": "17O", "quadrupole_coupling_size_MHz": 5.86, "highest_NQR_line_MHz": 1.74}, "O20": {"Vzz_1e21_V_per_m2": 9.48, "asymmetry": 0.23, "isotope": "17O", "quadrupole_coupling_size_MHz": 5.87, "highest_NQR_line_MHz": 1.74}, "O21": {"Vzz_1e21_V_per_m2": 8.32, "asymmetry": 0.73, "isotope": "17O", "quadrupole_coupling_size_MHz": 5.15, "highest_NQR_line_MHz": 1.42}, "O22": {"Vzz_1e21_V_per_m2": 10.2, "asymmetry": 0.1, "isotope": "17O", "quadrupole_coupling_size_MHz": 6.33, "highest_NQR_line_MHz": 1.9}, "O23": {"Vzz_1e21_V_per_m2": 9.71, "asymmetry": 0.18, "isotope": "17O", "quadrupole_coupling_size_MHz": 6.01, "highest_NQR_line_MHz": 1.79}, "O24": {"Vzz_1e21_V_per_m2": 9.89, "asymmetry": 0.11, "isotope": "17O", "quadrupole_coupling_size_MHz": 6.12, "highest_NQR_line_MHz": 1.83}}}, "structure": {"cell": {"a": 8.495, "b": 8.547, "c": 8.558, "alpha": 60.25, "beta": 60.85, "gamma": 60.32}, "sites": [["Cu", "1a", 0, 0, 0], ["Cu", "1a", 0.4649, 0.5187, 0.4024], ["Sn", "1a", 0.9018, 0.381, 0.2484], ["V", "1a", 0.0472, 0.6644, 0.5359], ["V", "1a", 0.4003, 0.8773, 0.744], ["V", "1a", 0.558, 0.1617, 0.024], ["P", "1a", 0.2265, 0.2691, 0.8479], ["P", "1a", 0.2351, 0.5584, 0.1439], ["P", "1a", 0.2364, 0.9752, 0.4257], ["P", "1a", 0.7159, 0.4855, 0.6423], ["P", "1a", 0.7204, 0.0622, 0.3549], ["P", "1a", 0.7252, 0.7754, 0.9245], ["O", "1a", 0.043, 0.3169, 0.0095], ["O", "1a", 0.0454, 0.5379, 0.195], ["O", "1a", 0.0472, 0.1345, 0.4059], ["O", "1a", 0.2167, 0.1016, 0.8306], ["O", "1a", 0.225, 0.7567, 0.983], ["O", "1a", 0.2299, 0.4352, 0.6599], ["O", "1a", 0.2397, 0.9474, 0.6167], ["O", "1a", 0.2423, 0.7836, 0.4436], ["O", "1a", 0.2437, 0.5718, 0.313], ["O", "1a", 0.4067, 0.2127, 0.8854], ["O", "1a", 0.4077, 0.0232, 0.2605], ["O", "1a", 0.4084, 0.3979, 0.0839], ["O", "1a", 0.534, 0.6425, 0.7027], ["O", "1a", 0.5421, 0.0213, 0.5073], ["O", "1a", 0.5492, 0.8338, 0.8728], ["O", "1a", 0.6967, 0.4751, 0.4742], ["O", "1a", 0.7007, 0.2594, 0.3395], ["O", "1a", 0.7093, 0.6065, 0.1138], ["O", "1a", 0.7243, 0.2942, 0.8052], ["O", "1a", 0.7256, 0.9362, 0.9556], ["O", "1a", 0.7378, 0.0823, 0.1551], ["O", "1a", 0.8962, 0.526, 0.579], ["O", "1a", 0.9062, 0.9087, 0.3853], ["O", "1a", 0.9086, 0.7182, 0.7685]], "relaxed_in": "r²SCAN+U (U = 1 eV on V)", "starting_structure": "a calculated one from the Materials Project"}, "ground_state": {"method": "r²SCAN+U", "program": "dft", "energy_above_hull_meV_per_atom": 29, "magnetic_order": "ferrimagnetic"}, "notes_on_the_results": {"notes": ["By Löwdin's projections, Cu1's d orbitals hold 9.56 electrons, and dxy + dx²−y² − (dxz + dyz)/2 − dz² is +0.12, with z along the axis of Vzz; Cu2's d orbitals hold 9.49 electrons, and dxy + dx²−y² − (dxz + dyz)/2 − dz² is −0.41, with z along the axis of Vzz. These counts move charge from anions to cations, so they compare only between sites with like neighbours, and to about 0.03 electron. A positive imbalance makes Vzz more positive, but uneven p orbitals, which aren't counted, often outweigh it.", "Where the asymmetry is near 1, Vzz's sign and axis say little.", "The remaining notes are on the crystal's structure and ground state.", "The crystal's relaxation moved far from the starting structure.", "The crystal's relaxation began in space group R3 with 36 atoms in the primitive cell, and didn't keep that symmetry.", "The electrons with a U may settle in several states, and this is the lowest that a search found in this cell.", "The ground state's band edges weren't searched for again with spin–orbit coupling, so its gap with that may be too wide.", "The crystal has moments on Cu, which has no U, and in our tests on such compounds so narrow a gap in r²SCAN+U was typically a seventh of HSE06's."]}, "run_times": {"this_property": ["r²SCAN+U single point with electric field gradients, 2 runs (36 atoms, spin-polarised): 5.2 min (5×5×5 k-mesh) and 16 min (6×6×6 k-mesh) on 16 vCPUs (AMD EPYC).", "r²SCAN+U single point (36 atoms, 6×6×6 k-mesh, spin-polarised): 11 min on 16 vCPUs (AMD EPYC).", "Together these used 8.6 vCPU-hours."]}}